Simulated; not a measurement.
{"formula": "La2Ti2SiO9", "space_group": "C2/m", "property": "point defect", "of": {"defect": "N on O's site", "site": ["O", "4i", 0.4726, 0, 0.814]}, "method": {"name": "HSE06 supercell at one k-point, with the atoms held where r²SCAN left them after a search in PBEsol, and corrected for its size", "program": "VASP 6.6.1, with our DFT code for the band gap and the permittivities, and pydefect 0.10.1 for the correction"}, "notes": ["Only the nearest neighbours are listed, so longer bonds may be left out.", "In such a compound of Ti, HSE06's gap may be too wide as well as too narrow, and the levels' depths err with it.", "The remaining notes are on the crystal's structure and ground state.", "In a wide-gap oxide of Ti, V, Nb, Ta, Mo or W, the gap in r²SCAN is typically 0 to 15% below the measured edge of absorption, by our tests."], "caution": "Some of these results are doubtful; see the notes after them.", "structure": {"cell": {"a": 17.025, "b": 5.744, "c": 7.66, "beta": 111.09}, "sites": [["La", "4i", 0.1057, 0, 0.6947], ["La", "4i", 0.2114, 0, 0.3042], ["Ti", "4g", 0, 0.2412, 0], ["Ti", "4i", 0.4187, 0, 0.5523], ["Si", "4i", 0.3382, 0, 0.0208], ["O", "4h", 0, 0.2783, 0.5], ["O", "4i", 0.0242, 0, 0.1779], ["O", "4i", 0.2451, 0, 0.8695], ["O", "4i", 0.3463, 0, 0.2368], ["O", "4i", 0.4726, 0, 0.814], ["O", "8j", 0.1169, 0.2576, 0.0126], ["O", "8j", 0.1605, 0.2604, 0.4819]], "relaxed_in": "r²SCAN", "starting_structure": "a measured one from the Crystallography Open Database"}, "values": {"host_band_gap_eV": 4.25, "stable_charges": null, "transition_levels": [{"charges": "+3/+2", "above_valence_band_eV": 1.51, "below_conduction_band_eV": 2.74}, {"charges": "+2/-1", "above_valence_band_eV": null, "below_conduction_band_eV": null}]}, "ground_state": {"method": "r²SCAN", "program": "our DFT code", "energy_above_hull_meV_per_atom": 0, "magnetic_order": "none"}, "notes_on_the_results": {"notes": ["Charges from +3 to −1 were calculated, in a supercell of 84 atoms whose images lie 9.6 Å apart. There, at one mean-value k-point, away from Γ, VASP relaxed 17 defect structures with PBEsol, and then, with r²SCAN, the best at each charge that the defect held. A relaxation stops, often at its first step in the second functional, once it is predicted to gain under 4 meV more in the first or 8 meV in the second, and that gain is counted. One that runs out of steps may have up to 50 meV left. The size correction (after Kumagai and Oba) uses a static permittivity of 26 to 40 by axis. Of three sites it is on the one that is lowest at a charge of −1, by 0.47 and 0.69 eV in PBEsol. Its other charges were started only there, and on another site its levels may differ. Of the seven sites that O has, only three were calculated.", "VASP then ran HSE06 on five of the defect's structures and on the perfect cell, with the atoms held. Those are the states that were stable in r²SCAN or might become so, and the hybrid hasn't tested any other charge. The valence-band top is the perfect cell's highest level, moved by r²SCAN's step from its k-point to the true top, and the gap of 4.3 eV is HSE06's by our DFT code.", "The study in r²SCAN has these doubts. The closed shell at a charge of +1 came out unstable beside a stable open one, from whose structure it wasn't started. So a lower form or spin of it may have been missed, and its energy and levels aren't settled. The hybrid ran only on its structures, so a level beside a charge of +1 isn't settled here either.", "As the Fermi level rises through the gap, the defect's charge seems to go from +3 to +2, then −1. (+3/+2) lies 1.51 eV above the valence-band top and 2.74 eV below the conduction-band bottom. (+2/−1) isn't settled, and came out 1.98 eV above the valence-band top and 2.27 eV below the conduction-band bottom. It takes more than one electron at once (negative U), and there the charge +1 lies 0.52 eV higher and 0 lies 0.29 eV higher.", "Counting from the valence-band top, the study from r²SCAN's energies, in the same gap, has (+3/+2) at 1.43 eV; (+2/−1) at 1.87 eV. Not all of that study's levels are settled.", "At a charge of −1, it has 3 Ti at 1.90 Å, where O had 3 Ti at 1.88 to 1.99 Å. At a charge of +2, with one unpaired electron and 86% of the atoms' spin on one N and one O, it has 1 O at 1.34 Å and 2 Ti at 1.96 to 2.14 Å, where O had 3 Ti at 1.88 to 1.99 Å (of which 1 Ti is now 2.75 Å away), and lies 0.8 Å off the site, and one O atom has moved 1.0 Å towards the defect's site. At a charge of +3, it has 1 O at 1.25 Å and 1 Ti at 2.00 Å, where O had 3 Ti at 1.88 to 1.99 Å (of which 2 Ti are now 2.27 to 3.08 Å away), and lies 1.0 Å off the site, and one O atom has moved 0.9 Å towards the defect's site.", "At a charge of +3, HSE06 leaves a force of 1.1 eV/Å, net of any in the perfect cell, on an atom, so that state might gain up to some tenths of an eV by relaxing."], "on_the_method": {"known_error": "Only two deep acceptors' levels were checked, which were 0.06 and 0.13 eV deeper than measured."}}, "run_times": {"this_property": ["Our DFT code, r²SCAN single point (28 atoms, 36 k-points): 7 s on 16 vCPUs (AMD EPYC).", "Our DFT code, HSE06 single point with band energies (28 atoms, 16 k-points, bands at 2 k-points): 2.2 min on 16 vCPUs (AMD EPYC).", "Our DFT code, r²SCAN single point with band energies (28 atoms, 60 k-points, bands at 4 k-points): 20 s on 4 vCPUs (AMD EPYC 9R45).", "Our DFT code, r²SCAN DFPT Γ-point phonons, permittivity and Born charges with their ground state (28 atoms, 36 k-points, further k-points of its own for the field's response): 93 s on 16 vCPUs (AMD EPYC).", "pydefect, finite-size charge corrections, 23 runs: 2 to 3 s each on 4 vCPUs, summing to 50 s.", "Its runs, timed or not, include those on the perfect crystal, and the semilocal search for the defect's structures."]}}